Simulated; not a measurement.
{"formula": "BaZn2(BO3)2", "space_group": "P-1", "property": "electric field gradients and quadrupole couplings", "method": {"name": "r²SCAN", "program": "dft", "known_error": "In our tests on 74 crystals, 83 quadrupole couplings of various elements lay typically 10% from the measured ones, and within 25% four times in five, though small ones can be far off."}, "notes": ["The gradients are for atoms at rest. Vzz is the tensor's principal value of largest size. A coupling is the size of eQVzz/h, for the isotope's tabulated quadrupole moment Q (Stone, IAEA, INDC(NDS)-0833, 2021). A site's number counts its element's sites in the structure's order.", "The remaining notes are on the crystal's structure and ground state.", "The gap in r²SCAN is typically 20 to 30% too narrow, by our tests."], "caution": "Some of these results are doubtful; see the notes after them.", "values": {"sites": {"Ba": {"Vzz_1e21_V_per_m2": -14.7, "asymmetry": 0.82, "isotope": "137Ba", "quadrupole_coupling_size_MHz": 83.9, "highest_NQR_line_MHz": 46.4}, "Zn": {"Vzz_1e21_V_per_m2": 5.51, "asymmetry": 0.95, "isotope": "67Zn", "quadrupole_coupling_size_MHz": 16.3, "highest_NQR_line_MHz": 4.33}, "B": {"Vzz_1e21_V_per_m2": 2.68, "asymmetry": 0.24, "Vzz_axis": "at 87° to its shortest bond (to O)", "isotope": "11B", "quadrupole_coupling_size_MHz": 2.63, "highest_NQR_line_MHz": 1.33}, "O1": {"Vzz_1e21_V_per_m2": -7.55, "asymmetry": 0.81, "isotope": "17O", "quadrupole_coupling_size_MHz": 4.67, "highest_NQR_line_MHz": 1.28}, "O2": {"Vzz_1e21_V_per_m2": 6.62, "asymmetry": 0.72, "isotope": "17O", "quadrupole_coupling_size_MHz": 4.1, "highest_NQR_line_MHz": 1.13}, "O3": {"Vzz_1e21_V_per_m2": -7.04, "asymmetry": 0.62, "isotope": "17O", "quadrupole_coupling_size_MHz": 4.36, "highest_NQR_line_MHz": 1.23}}}, "structure": {"cell": {"a": 4.964, "b": 5.14, "c": 6.901, "alpha": 86.95, "beta": 72.48, "gamma": 62.17}, "sites": [["Ba", "1a", 0, 0, 0], ["Zn", "2i", 0.439, 0.3073, 0.6414], ["B", "2i", 0.2578, 0.3154, 0.279], ["O", "2i", 0.0186, 0.5497, 0.2283], ["O", "2i", 0.3105, 0.032, 0.2489], ["O", "2i", 0.4819, 0.3506, 0.3439]], "relaxed_in": "r²SCAN", "starting_structure": "a calculated one from the Alexandria database"}, "ground_state": {"method": "r²SCAN", "program": "dft", "energy_above_hull_meV_per_atom": 38, "magnetic_order": "none"}, "notes_on_the_results": {"notes": ["By Löwdin's projections, B's p orbital along the axis of Vzz holds 0.56 electrons, and the two across it 0.64 each on average. These counts move charge from anions to cations, so they compare only between sites with like neighbours, and to about 0.03 electron. In our tests an imbalance of under 0.2 electron followed the gradient poorly.", "Where the asymmetry is near 1, Vzz's sign and axis say little.", "The remaining notes are on the crystal's structure and ground state.", "Another structure of this formula, a measured one (COD 1511004) in space group P2_12_12_1, lies 33 meV per atom below the crystal."]}, "run_times": {"this_property": ["r²SCAN single point with electric field gradients (11 atoms, 280 k-points): 7 s on 16 vCPUs (AMD EPYC).", "r²SCAN single point (11 atoms, 280 k-points): 11 s on 16 vCPUs (AMD EPYC).", "Together these used 4.8 vCPU-minutes."]}}